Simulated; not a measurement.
{"formula": "Pd5AuIn4", "space_group": "P4/mmm", "property": "orbital make-up of the electronic states", "method": {"name": "r²SCAN, with Löwdin's projections of the states", "program": "our DFT code", "known_error": "In our tests on 61 crystals, our DFT code and VASP agreed within 0.05 eV on a centre and 1 point on a share nine times in ten, but another choice of orbitals often changes a share by 10 to 60% of itself, and typically moves a centre by 0.1 eV, or by 0.3 for an early metal's d and 0.7 for a metal's p."}, "notes": ["Our DFT code projects the states on free atoms' orbitals, made orthogonal by Löwdin's method, and our own script averages over energy, so counts and shares are approximate.", "A shell's centre is the mean energy of the middle 80% of its filled states, over all its element's atoms, and its marks are the means around their 10% and 90% points. Its count includes its share of the bonds, so a formally empty shell has one too.", "Energies are from the Fermi level, and states are counted down to −12 eV, or −17 for In 5s and In 5p. A shell may have gaps between its marks, so its centre is a mean and needn't be a level. Weight in a distant band can pull a mark far out, and the centre too.", "Densities of states are of both spins, and are converged to about 5%, except beside narrow peaks and in dips. Those at the Fermi level are averaged over about 0.1 eV, so beside a steep edge they take in its tail.", "The rest of the states lies in shells that aren't named, such as most elements' outer s, or in no orbital, as between the atoms. Most metals' empty p shells aren't projected on, so their neighbours' counts and shares take in part of that weight.", "These states are calculated without spin–orbit coupling, which would split Au 5d and In 5p."], "values": {"filled_shells": {"Pd 4d": {"electrons_per_atom": 9.4, "centre_eV": -3.18, "lower_mark_eV": -5.0, "upper_mark_eV": -1.7}, "Au 5d": {"electrons_per_atom": 9.7, "centre_eV": -4.22, "lower_mark_eV": -5.6, "upper_mark_eV": -2.0}, "In 5s": {"electrons_per_atom": 1.0, "centre_eV": -6.81, "lower_mark_eV": -9.0, "upper_mark_eV": -2.6}, "In 5p": {"electrons_per_atom": 2.1, "centre_eV": -3.93, "lower_mark_eV": -7.6, "upper_mark_eV": -0.7}}, "states_at_the_fermi_level_per_eV_per_atom": 0.32, "mean_states_per_eV_per_atom_in_ranges_from_the_fermi_level": {"−1.5 to 0 eV": 0.38, "−0.3 to 0 eV": 0.32, "0 to 0.3 eV": 0.33, "0 to 1.5 eV": 0.28}, "shares_at_the_fermi_level_percent": {"In 5p": 38, "Pd 4d": 34, "In 5s": 9, "Au 5d": 3, "the rest": 16}, "states_at_the_fermi_level_per_eV_per_atom_of_its_element": {"Pd 4d": 0.22, "Au 5d": 0.082, "In 5s": 0.074, "In 5p": 0.31}}, "structure": {"cell": {"a": 3.293, "c": 15.824}, "sites": [["Pd", "1a", 0, 0, 0], ["Pd", "2g", 0, 0, 0.204], ["Pd", "2g", 0, 0, 0.3994], ["Au", "1d", 0.5, 0.5, 0.5], ["In", "2h", 0.5, 0.5, 0.1019], ["In", "2h", 0.5, 0.5, 0.3069]], "relaxed_in": "r²SCAN", "starting_structure": "a calculated one from the Alexandria database"}, "ground_state": {"method": "r²SCAN", "program": "our DFT code", "energy_above_hull_meV_per_atom": 27, "magnetic_order": "none"}, "notes_on_the_results": {"notes": ["Within 1.5 eV of the Fermi level the density of states, per eV and atom and averaged over about 0.1 eV, is highest (0.51) at the lower end of that range. Within 1.5 eV of the Fermi level it is lowest (0.24) at the upper end of that range."]}, "run_times": {"this_property": ["Our DFT code, r²SCAN single point with density of states (10 atoms, 363 k-points, 2,000-point k-mesh for the density of states): 28 s on 16 vCPUs (Intel Xeon)."]}}